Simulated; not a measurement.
{"formula": "MgAlON", "space_group": "Pca2_1", "property": "lattice thermal conductivity", "of": {"temperature_K": 300}, "method": {"name": "the phonons' Boltzmann equation with three-phonon, four-phonon and isotope scattering, and wave-like tunnelling between branches, on forces from r²SCAN", "program": "The DFT code, phono3py 4.13 and FourPhonon 1.3, with our own scripts for the force constants", "known_error": "In our test of r²SCAN near 300 K on 44 crystals that are bonded in three dimensions, it lay typically 13% above single crystals' measured values and 50% above polycrystals', and one in ten was off by a factor of 2."}, "notes": ["The crystal is taken as perfectly ordered, and any mixing of its elements on one kind of site, as in a solid solution, would usually lower the conductivity, and greatly if their masses differ widely.", "The conductivity is a mean over directions, for the perfect lattice as it is at 0 K, whether or not that survives to this temperature.", "The force constants were fitted to the forces in 86 randomly displaced supercells, with Born charges found by perturbation theory with r²SCAN.", "The strongest bonds set the cubic forces' share, which says little of a loosely held atom.", "The carriers' medians are weighted by the heat that each mode carries, and that of the free path needn't be the product of the other two. These medians follow whichever modes still carry the heat, so more scattering can raise them.", "Branches are counted from the lowest at each wavevector.", "The phonons' mesh has 441 wavevectors, and a listed mode's share of the heat is that of all its equivalent wavevectors together. The modes nearest Γ also stand for the longer waves that the mesh misses, so their shares, and those of the lowest frequencies, depend on the mesh.", "Tunnelling between branches is in the conductivity, and is left out of the shares of the heat and of the medians.", "The grains' walls are taken to scatter every phonon. The values by axis within one grain have the bulk crystal's tunnelling.", "Wavevectors q are in the reciprocal axes of the conventional cell.", "The remaining notes are on the crystal's structure and ground state.", "The gap in r²SCAN is typically 20 to 30% too narrow, by our tests."], "values": {"conductivity_W_per_m_K": 69, "conductivity_by_axis_W_per_m_K": {"a": 72, "b": 58, "c": 77}, "isotopically_pure_conductivity_W_per_m_K": 73, "conductivity_in_100_nm_grains_W_per_m_K": 33, "conductivity_by_axis_within_one_100_nm_grain_W_per_m_K": {"a": 32, "b": 27, "c": 39}, "frequency_below_which_heat_is_carried_in_100_nm_grains_cm-1": {"50%": 210, "90%": 393}, "percent_of_heat_by_the_lowest_three_branches_in_100_nm_grains": 41, "lattice_thermal_diffusivity_mm2_per_s": 28, "isochoric_heat_capacity_MJ_per_m3_K": 2.48, "heat_carriers": {"median_free_path_nm": 130, "median_speed_km_per_s": 4.9, "median_lifetime_ps": 24, "percent_of_heat_capacity_that_carries_half_the_heat": 2.2}, "frequency_below_which_heat_is_carried_cm-1": {"50%": 136, "90%": 344}, "percent_of_heat_by_frequency_cm-1": {"0 to 50": 7, "50 to 100": 26, "100 to 150": 23, "150 to 200": 14, "200 to 250": 7, "250 to 300": 7, "300 to 350": 7, "350 to 400": 5, "over 400": 4}, "percent_of_heat_by_branch": {"1": 22, "2": 24, "3": 19, "4": 4, "5": 2, "6": 2, "7 to 48": 26}, "modes_that_carry_the_most_heat": [{"branch": 3, "at": "q = (1/7, 1/7, 1/9)", "equivalent_wavevectors": 8, "frequency_cm-1": 128, "speed_km_per_s": 9.2, "lifetime_ps": 30, "percent_of_heat": 2.3}, {"branch": 3, "at": "q = (1/7, 0, 0)", "equivalent_wavevectors": 2, "frequency_cm-1": 84, "speed_km_per_s": 9.7, "lifetime_ps": 71, "percent_of_heat": 2.2}, {"branch": 3, "at": "q = (1/7, 0, 1/9)", "equivalent_wavevectors": 4, "frequency_cm-1": 108, "speed_km_per_s": 9.4, "lifetime_ps": 45, "percent_of_heat": 2.0}, {"branch": 3, "at": "q = (0, 1/7, 1/9)", "equivalent_wavevectors": 4, "frequency_cm-1": 96, "speed_km_per_s": 9.1, "lifetime_ps": 45, "percent_of_heat": 1.7}, {"branch": 3, "at": "q = (1/7, 1/7, 0)", "equivalent_wavevectors": 4, "frequency_cm-1": 107, "speed_km_per_s": 9.1, "lifetime_ps": 38, "percent_of_heat": 1.6}, {"branch": 2, "at": "q = (1/7, 1/7, 1/9)", "equivalent_wavevectors": 8, "frequency_cm-1": 72, "speed_km_per_s": 5.2, "lifetime_ps": 63, "percent_of_heat": 1.5}, {"branch": 2, "at": "q = (1/7, 0, 0)", "equivalent_wavevectors": 2, "frequency_cm-1": 47, "speed_km_per_s": 5.5, "lifetime_ps": 150, "percent_of_heat": 1.5}, {"branch": 2, "at": "q = (0, 0, 1/9)", "equivalent_wavevectors": 2, "frequency_cm-1": 39, "speed_km_per_s": 5.3, "lifetime_ps": 200, "percent_of_heat": 1.5}], "heat_capacity_weighted_anharmonic_linewidth_percent_of_frequency": 0.34, "cubic_forces_at_classical_thermal_displacements_percent_of_harmonic": 14, "four_phonon_percent_of_heat_carrying_phonons_scattering": 3, "tunnelling_percent_of_conductivity": 1}, "structure": {"cell": {"a": 5.525, "b": 6.355, "c": 5.062}, "sites": [["Mg", "4a", 0.0829, 0.1343, 0], ["Al", "4a", 0.0867, 0.6143, 0.0067], ["O", "4a", 0.067, 0.1382, 0.6016], ["N", "4a", 0.0975, 0.6105, 0.6374]], "relaxed_in": "r²SCAN", "starting_structure": "a calculated one from the Open Quantum Materials Database"}, "ground_state": {"method": "r²SCAN", "program": "dft", "energy_above_hull_meV_per_atom": 85, "magnetic_order": "none"}, "notes_on_the_results": {"notes": ["The conductivity would be 4% higher without four-phonon scattering, and 3% lower in the relaxation-time approximation.", "Our own correction for the longest sound waves, which phono3py's mesh samples poorly, gives 11% of the conductivity.", "By the fitted force constants, the lowest optical mode at Γ is 181 cm⁻¹, moving the atoms mostly along b, with 43% of its kinetic energy on Mg, 22% on Al, 21% on O and 14% on N; and the lowest mode of the waves that double the cell, at q = (0, 1/2, 0), is 119 cm⁻¹, moving the atoms mostly along a, with 51% of its kinetic energy on Al, 25% on N, 14% on Mg and 10% on O.", "A separate calculation of its harmonic spectrum, by frozen waves, found no imaginary mode at its own wavevectors."]}, "run_times": {"this_property": ["Drawing of randomly displaced supercells: 3 s on 4 vCPUs (AMD EPYC).", "r²SCAN single point, 24 runs: from 11 s (48 atoms, 6 k-points) to 31 s (48 atoms, 2×2×2 k-mesh) on 4 vCPUs, summing to 6.8 min.", "r²SCAN single point, 66 runs: from 6 s (64 atoms, 2×2×2 k-mesh) to 23 s (80 atoms, 8 k-points) on 16 vCPUs, summing to 12 min.", "r²SCAN DFPT permittivity and Born charges with their ground state (16 atoms, 48 k-points, further k-points of its own for the field's response): 17 s on 16 vCPUs (AMD EPYC).", "phono3py and FourPhonon, phonon Boltzmann transport with three-phonon scattering and randomly sampled four-phonon processes, after a fit of force constants to given forces (16 atoms, 441 three-phonon q-points): 3.8 min on 16 vCPUs (AMD EPYC).", "Together these used 4.7 vCPU-hours."]}}